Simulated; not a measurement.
{"formula": "RbNa2TmF6", "space_group": "R3", "property": "relaxed structure and formation energy", "method": {"name": "r²SCAN", "program": "our DFT code", "known_error": "On compounds of trivalent lanthanides with 4f in the core in our tests, it missed measured volumes by 1.5% and five formation enthalpies by 0.1 eV per atom on average. Its competing phases and elements may have used any of our builds. Put on one zero, their energies agreed within 0.13 meV per atom in nine of ten, but about one magnetic run in fifty ended in another state."}, "notes": ["A learned potential took the relaxation's first steps, and DFT finished it. No distortion of lower symmetry was looked for, except any that an order of spins or orbitals brings, so the crystal may be unstable against one.", "The hull is built from a list of measured and predicted phases of these elements, in the same method. Most of those were relaxed by a learned potential and then loosely by DFT, which in a few left the potential's cell as it was.", "A label such as Na1 counts that element's sites, in the structure's order.", "The formation energy is relative to bcc Rb, bcc Na, hcp Tm (taken without spin, though weak 5d moments would lower that metal by about 25 meV per atom in r²SCAN with 4f frozen) and F₂ molecules.", "Our list of phases has no other structure of this formula, so none was compared.", "Tm is calculated as trivalent, with its 4f electrons held in the core, so their moment and levels are left out. Its PAW file is pslibrary's, regenerated with an added f projector that was set by agreement with VASP.", "Holding 4f in the core leaves false steps in formation energy from one lanthanide to the next. The energy above the hull mostly cancels these steps. A frozen 4f shell overstates the lanthanides' contraction. In our r²SCAN tests against measured cells, insulators' volumes were typically 2% too large with Pr or Nd and 1 to 2% too small with Dy to Tm, against 0.5% too large with Y, La or Lu. Tm's empty 4f level may really lie below the conduction band, and narrow the gap.", "The gap in r²SCAN is usually too narrow, unless a real 4f level lies inside it."], "structure": {"cell": {"a": 5.939, "c": 15.835}, "sites": [["Rb", "3a", 0, 0, 0], ["Na", "3a", 0, 0, 0.2176], ["Na", "3a", 0, 0, 0.7309], ["Tm", "3a", 0, 0, 0.5267], ["F", "9b", 0.0112, 0.3436, 0.1335], ["F", "9b", 0.1182, 0.7482, 0.2845]], "relaxed_in": "r²SCAN", "before_relaxation": {"source": "a calculated one from the Alexandria database", "space_group": "R3", "cell": {"a": 6.048, "c": 16.232}, "sites": [["Rb", "3a", 0, 0, 0], ["Na", "3a", 0, 0, 0.2153], ["Na", "3a", 0, 0, 0.7273], ["Tm", "3a", 0, 0, 0.5222], ["F", "9b", 0.017, 0.3492, 0.1283], ["F", "9b", 0.109, 0.7356, 0.2781]]}}, "values": {"formation_energy_eV_per_atom": -3.567, "energy_above_hull_meV_per_atom": 58, "band_gap_eV": 7.18, "gap_is_direct": false, "least_direct_gap_eV": 7.26, "density_g_per_cm3": 4.27, "volume_Å3_per_atom": 16.12, "magnetic_order_without_4f_moments": "none", "dimensions_of_bonding": 3, "is_polar": true, "nearest_neighbours_Å": {"Tm–F": 2.14, "Na–F": 2.21, "Rb–F": 2.69}, "neighbours": {"Rb": "6 F (3 at 2.69 and 3 at 2.92 Å) [RbF₆ octahedron, angles 73 to 112°; 3 more F at 3.46 Å]", "Na1": "6 F (3 at 2.21 and 3 at 2.41 Å) [NaF₆ octahedron, angles 73 to 99°]", "Na2": "6 F (3 at 2.30 and 3 at 2.39 Å) [NaF₆ octahedron, angles 70 to 103°]", "Tm": "6 F at 2.14 Å [TmF₆ octahedron, angles 79 to 102°]", "F1": "1 Tm at 2.14 Å, 2 Na at 2.30 and 2.41 Å and 1 Rb at 2.92 Å", "F2": "1 Tm at 2.14 Å, 2 Na at 2.21 and 2.39 Å and 1 Rb at 2.69 Å"}, "shortest_distances_of_other_pairs_Å": {"Na–Tm": 3.23, "Rb–Na": 3.45}, "lowest_mixture_of_other_formulas": [{"formula": "Rb2NaTmF6", "space_group": "Fm-3m", "share_of_atoms": 0.5, "formation_energy_eV_per_atom": -3.634, "structure_is_by_analogy": true}, {"formula": "NaTmF4", "space_group": "Pc", "share_of_atoms": 0.3, "formation_energy_eV_per_atom": -4.061, "structure_is_by_analogy": true}, {"formula": "NaF", "space_group": "Fm-3m", "share_of_atoms": 0.2, "formation_energy_eV_per_atom": -2.951, "structure_is_from": "the Materials Project"}], "energy_above_that_mixture_meV_per_atom": 58}, "notes_on_the_results": {"notes": ["Through its 6 F, Na1 shares edges with 3 Tm, and corners with 6 Na (Na–F–Na 127 to 152°). Through its 6 F, Na2 shares a face with 1 Tm, and corners with 6 Na (Na–F–Na 127 to 152°) and 3 Tm. Through its 6 F, Tm shares a face with 1 Na, edges with 3 Na, and corners with 3 Na. That count leaves out Rb.", "No moments survive from a start with parallel spins.", "The band gap is indirect, from a point near k = (0, 0.37, 0.6) to Γ. The least direct gap lies at Γ. Here k is in the reciprocal axes of the conventional cell."]}, "run_times": {"relaxation_and_ground_state": ["The learned potential PET-OMat, first guess at the structure, which DFT may not use (10 atoms): 6 s on 4 vCPUs (Intel Xeon).", "Our DFT code, r²SCAN single point, 2 runs (10 atoms): 16 s (4×4×4 k-mesh, spin-polarised) and 22 s (320 k-points) on 4 vCPUs (Intel Xeon).", "Our DFT code, r²SCAN relaxation (10 atoms, 4×4×4 k-mesh, 6 steps): 13 s on 4 vCPUs (Intel Xeon).", "Our DFT code, r²SCAN single point with band energies, 2 runs (10 atoms, 4×4×4 k-mesh): 12 s (bands at 18 k-points) and 23 s (bands at 81 k-points) on 4 vCPUs (Intel Xeon).", "Together these used 6.1 vCPU-minutes."]}}